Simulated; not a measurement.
{"formula": "Mg3Ga2S6", "space_group": "R3", "property": "electric field gradients and quadrupole couplings", "method": {"name": "r²SCAN", "program": "dft", "known_error": "In our tests on 74 crystals, 83 quadrupole couplings of various elements lay typically 10% from the measured ones, and within 25% four times in five, though small ones can be far off."}, "notes": ["The gradients are for atoms at rest. Vzz is the tensor's principal value of largest size. A coupling is the size of eQVzz/h, for the isotope's tabulated quadrupole moment Q (Stone, IAEA, INDC(NDS)-0833, 2021). A site's number counts its element's sites in the structure's order.", "The remaining notes are on the crystal's structure and ground state.", "The gap in r²SCAN is typically 20 to 30% too narrow, by our tests."], "caution": "Some of these results are doubtful; see the notes after them.", "structure": {"cell": {"a": 6.847, "c": 18.776}, "sites": [["Mg", "9b", 0.0048, 0.3163, 0], ["Ga", "3a", 0, 0, 0.1697], ["Ga", "3a", 0, 0, 0.5062], ["S", "3a", 0, 0, 0.2916], ["S", "3a", 0, 0, 0.6289], ["S", "3a", 0, 0, 0.9505], ["S", "9b", 0.0366, 0.3352, 0.1314]], "relaxed_in": "r²SCAN", "starting_structure": "a calculated one, made by putting other elements into a structure from the Materials Project or the Crystallography Open Database and relaxing it with the learned potential PET-OMat"}, "values": {"sites": {"Mg": {"Vzz_1e21_V_per_m2": -1.35, "asymmetry": 0.31, "isotope": "25Mg", "quadrupole_coupling_size_MHz": 6.47, "highest_NQR_line_MHz": 1.91}, "Ga1": {"Vzz_1e21_V_per_m2": 0.56, "asymmetry": 0.0, "Vzz_axis": "along c (towards a neighbouring S)", "isotope": "69Ga", "quadrupole_coupling_size_MHz": 2.32, "highest_NQR_line_MHz": 1.16}, "Ga2": {"Vzz_1e21_V_per_m2": 0.117, "asymmetry": 0.0, "Vzz_axis": "along c (towards a neighbouring S)", "isotope": "69Ga", "quadrupole_coupling_size_MHz": 0.483, "highest_NQR_line_MHz": 0.241}, "S1": {"Vzz_1e21_V_per_m2": 7.96, "asymmetry": 0.0, "isotope": "33S", "quadrupole_coupling_size_MHz": 13.4, "highest_NQR_line_MHz": 6.68}, "S2": {"Vzz_1e21_V_per_m2": 8.32, "asymmetry": 0.0, "isotope": "33S", "quadrupole_coupling_size_MHz": 14.0, "highest_NQR_line_MHz": 6.98}, "S3": {"Vzz_1e21_V_per_m2": -1.96, "asymmetry": 0.0, "isotope": "33S", "quadrupole_coupling_size_MHz": 3.28, "highest_NQR_line_MHz": 1.64}, "S4": {"Vzz_1e21_V_per_m2": -11.4, "asymmetry": 0.86, "isotope": "33S", "quadrupole_coupling_size_MHz": 19.1, "highest_NQR_line_MHz": 10.7}}}, "ground_state": {"method": "r²SCAN", "program": "dft", "energy_above_hull_meV_per_atom": 54, "magnetic_order": "none"}, "notes_on_the_results": {"notes": ["By Löwdin's projections, Ga1's p orbital along the axis of Vzz holds 0.57 electrons, and the two across it 0.55 each on average; Ga2's p orbital along the axis of Vzz holds 0.57 electrons, and the two across it 0.55 each on average. These counts move charge from anions to cations, so they compare only between sites with like neighbours, and to about 0.03 electron. In our tests an imbalance of under 0.2 electron followed the gradient poorly.", "Where the asymmetry is near 1, Vzz's sign and axis say little."]}, "run_times": {"this_property": ["r²SCAN single point with electric field gradients (11 atoms, 196 k-points): 18 s on 4 vCPUs (AMD EPYC).", "r²SCAN single point (11 atoms, 196 k-points): 20 s on 4 vCPUs (AMD EPYC).", "Together these used 2.5 vCPU-minutes."]}}